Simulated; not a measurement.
{"formula": "TeSe2", "space_group": "R-3m", "property": "electric field gradients and quadrupole couplings", "method": {"name": "r²SCAN+rVV10", "program": "dft", "known_error": "In our tests on 74 crystals, 83 quadrupole couplings of various elements lay typically 10% from the measured ones, and within 25% four times in five, though small ones can be far off."}, "notes": ["The gradients are for atoms at rest. Vzz is the tensor's principal value of largest size. A site's number counts its element's sites in the structure's order.", "Spin–orbit coupling is left out, which can move the gradients at and beside Te. In our tests it moved some heavy elements' by next to nothing, and Bi's in Bi₂Se₃ by over half.", "The remaining notes are on the crystal's structure and ground state.", "The ground state's two gaps alone don't show whether spin–orbit coupling has inverted the bands.", "With spin–orbit coupling a gap in r²SCAN+rVV10 is usually too narrow, unless the bands are inverted, so it needn't be nearer the real one than the gap without."], "caution": "The crystal's structure or ground state is in some doubt; see the notes after the results.", "values": {"sites": {"Te1": {"Vzz_1e21_V_per_m2": 2.74, "asymmetry": 0.0}, "Te2": {"Vzz_1e21_V_per_m2": 2.81, "asymmetry": 0.01}, "Se1": {"Vzz_1e21_V_per_m2": 2.06, "asymmetry": 0.01, "Vzz_axis": "along c"}, "Se2": {"Vzz_1e21_V_per_m2": 2.43, "asymmetry": 0.01, "Vzz_axis": "along c"}}}, "structure": {"cell": {"a": 3.937, "c": 37.108}, "sites": [["Te", "3a", 0, 0, 0], ["Te", "3b", 0, 0, 0.5], ["Se", "6c", 0, 0, 0.1217], ["Se", "6c", 0, 0, 0.2884]], "relaxed_in": "r²SCAN+rVV10", "starting_structure": "a calculated one from the Alexandria database"}, "ground_state": {"method": "r²SCAN+rVV10", "program": "dft", "energy_above_hull_meV_per_atom": 14, "magnetic_order": "none"}, "notes_on_the_results": {"notes": ["By Löwdin's projections, Se1's p orbital along the axis of Vzz holds 1.46 electrons, and the two across it 1.46 each on average; Se2's p orbital along the axis of Vzz holds 1.46 electrons, and the two across it 1.46 each on average. These counts move charge from anions to cations, so they compare only between sites with like neighbours, and to about 0.03 electron. In our tests an imbalance of under 0.2 electron followed the gradient poorly.", "The remaining notes are on the crystal's structure and ground state.", "The crystal's relaxation began in space group C2/m with 6 atoms in the primitive cell, and ended within 0.03 Å of the higher symmetry of space group R-3m.", "The crystal lies 14 meV per atom above another structure of this formula, one from the Materials Project in space group C2, whose strongest bonds, judged by their lengths, form chains.", "In r²SCAN+rVV10, a gap as narrow as this crystal's is often half the real one, or less."]}, "run_times": {"this_property": ["r²SCAN+rVV10 single point with electric field gradients (6 atoms, 240 k-points): 12 s on 4 vCPUs (AMD EPYC).", "r²SCAN+rVV10 single point (6 atoms, 240 k-points): 15 s on 4 vCPUs (AMD EPYC).", "Together these used 1.8 vCPU-minutes."]}}